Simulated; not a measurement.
{"formula": "La3Pd4In2", "space_group": "C2/m", "property": "optical response and colour of a metal", "method": {"name": "r²SCAN", "program": "dft", "known_error": "In our tests on 21 metals, its reflectance near 633 nm missed the measured one by 4 percentage points in the median, but by 19 to 28 in copper, TiN and AuAl₂, and in an earlier test by 38 in VN."}, "notes": ["The spectrum is that of independent particles, without local fields or spin–orbit coupling. The free electrons' damping isn't calculated, but taken as 0.1 eV. The transitions between bands are smeared by 0.1 eV, and their lifetimes, which would smooth peaks and dips, are left out.", "A reflectance is a flat surface's at normal incidence, and the colour is that of its mirror reflection in daylight. They and ε are means over polarisations. The film is free-standing and has that mean ε, and the sunlight is AM1.5G. The sphere is far smaller than the wavelength, and a value for a range is a mean over photon energy.", "r²SCAN misplaces the f levels of La, so the transitions from or to them are unreliable.", "The lowest plasmon is taken as the first energy at which ε₁ rises through zero with an ε₂ under 2, or under 5 if that zero is sharp. The strongest peak of energy loss can lie far higher. Over 8 eV ε₁ often grazes zero, so the plasmon can be many eV wide, and another zero could have counted. Its energy hasn't been tested against measurement."], "structure": {"cell": {"a": 10.278, "b": 4.669, "c": 8.974, "beta": 94.65}, "sites": [["La", "2a", 0, 0, 0], ["La", "4i", 0.3731, 0, 0.6117], ["Pd", "4i", 0.0821, 0, 0.6325], ["Pd", "4i", 0.2769, 0, 0.9104], ["In", "4i", 0.3231, 0, 0.2166]], "relaxed_in": "r²SCAN", "starting_structure": "a calculated one from the Alexandria database"}, "values": {"unscreened_plasma_energy_of_free_electrons_eV": 3.17, "least_unscreened_plasma_energy_over_polarisations_eV": 2.64, "polarisation_of_plasmon_and_onset": "in the direction in which the crystal conducts best", "lowest_plasmon_eV": 11.17, "interband_onset_eV": null, "reflectance_percent": {"450 nm": 40, "550 nm": 47, "633 nm": 55, "650 nm": 56}, "permittivity_at_633_nm": {"ε1": -4.3, "ε2": 14}, "interband_ε2": {"0.5 eV": 78, "0.75 eV": 44, "1 eV": 32, "1.25 eV": 24, "1.5 eV": 19, "2 eV": 13, "3 eV": 10, "5 eV": 8.1}, "plasmonic_quality_−ε1/ε2_at_633_nm": 0.32, "colour_CIELAB": {"L*": 75, "a*": 5, "b*": 9, "C*": 10}, "sunlight_absorbed_by_an_opaque_piece_percent": 43, "daylight_through_a_10_nm_film_percent": 38, "width_of_hyperbolic_range_eV": 0.0, "absorption_of_a_small_sphere_in_water_um2_per_um3": {"400 to 700 nm": 22, "700 to 1350 nm": 6.3}, "mean_interband_ε2_from_800_to_2500_nm": 36}, "ground_state": {"method": "r²SCAN", "program": "dft", "energy_above_hull_meV_per_atom": 53, "magnetic_order": "none"}, "notes_on_the_results": {"notes": ["The free electrons' plasma energy is 3.17 eV (3.7 along b, 3.0 at 36° from a and 2.6 at 31° from c). The plasmon is given for light polarised in the direction in which the crystal conducts best. That polarisation's ε₁ first rises through zero at 2.42 eV, but with an ε₂ of 8.3 that is too damped to count as a plasmon. The lowest zero that is sharp, or has little loss, is the plasmon at 11.17 eV.", "For light polarised in the direction in which the crystal conducts best, the ε₂ of the transitions between bands is already over 1 at 0.3 eV, the lowest energy that is looked at, so no onset is given. A clear window, in which it stays under 1 just above the plasmon, is looked for only where the plasmon lies under 5 eV.", "At 633 nm, depending on the polarisation, the reflectance runs from 51 to 60%, a contrast of 9 points.", "The absorption of a small sphere of it in water has no strong, clear peak between 0.5 and 5 eV, but rises to 63 μm² per μm³ by 5 eV. The sphere's plasmon needs ε₁ near −3.5 and a small ε₂.", "From 2.16 eV to 3.94 eV, ε₁ is negative for one polarisation and positive for another, and that is the widest of several such stretches. But to count as hyperbolic it has to be larger in size than ε₂ in both, and no such range is 0.05 eV wide. Within that stretch it comes nearest at 2.56 eV, where ε is −3.0 + 10i at 29° from c and 3.9 + 9.1i at 24° from a."]}, "run_times": {"this_property": ["r²SCAN single point with independent-particle optics (9 atoms, 300 k-points, 184 bands, k·p interpolation between the k-points): 5.0 min on 4 vCPUs (Intel Xeon)."]}}